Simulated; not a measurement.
{"formula": "Ho3InN", "space_group": "Pm-3m", "property": "electric field gradients and quadrupole couplings", "method": {"name": "r²SCAN", "program": "our DFT code", "known_error": "In our tests on 74 crystals, 83 quadrupole couplings of various elements lay typically 10% from the measured ones, and within 25% four times in five, though small ones can be far off."}, "notes": ["The gradients are for atoms at rest. Vzz is the tensor's principal value of largest size.", "Spin–orbit coupling is left out, which can move the gradients at and beside In. In our tests it moved some heavy elements' by next to nothing, and Bi's in Bi₂Se₃ by over half.", "In our tests on five metals of lanthanides with 4f in the core, each relaxed in both codes, our DFT code's and VASP's gradients at atoms other than the lanthanide and Pt differed by up to a quarter, and small ones and their asymmetries by more.", "The remaining notes are on the crystal's structure and ground state.", "Ho is calculated as trivalent, with its 4f electrons held in the core, so their moment and levels are left out. Its PAW file is pslibrary's, regenerated with an added f projector that was set by agreement with VASP."], "values": {"sites": {"Ho": {"Vzz_1e21_V_per_m2": null}, "In": {"Vzz_1e21_V_per_m2": 0.0}, "N": {"Vzz_1e21_V_per_m2": 0.0}}}, "structure": {"cell": {"a": 4.76}, "sites": [["Ho", "3c", 0, 0.5, 0.5], ["In", "1a", 0, 0, 0], ["N", "1b", 0.5, 0.5, 0.5]], "relaxed_in": "r²SCAN", "starting_structure": "a measured one from the Crystallography Open Database"}, "ground_state": {"method": "r²SCAN", "program": "our DFT code", "energy_above_hull_meV_per_atom": 0, "magnetic_order_without_4f_moments": "none"}, "notes_on_the_results": {"notes": ["In 10²¹ V/m², Vzz comes out as −34.5 (asymmetry 0.00) at Ho. That isn't given as a value, since the 4f electrons are frozen as a round shell, which leaves out their own gradient."]}, "run_times": {"this_property": ["Our DFT code, r²SCAN single point with electric field gradients, 2 runs (5 atoms): 7 s (2,048 k-points) and 8 s (3,456 k-points) on 4 vCPUs (AMD EPYC)."]}}